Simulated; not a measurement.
{"material": "amorphous B₁O₁.₀₉N₀.₂₇ on GaN", "family": "amorphous insulators on GaN and silicon carbide", "design": {"channel": "GaN", "host": "B", "guest": null, "share": 0.2, "nitrogen": 0.2}, "what": "band alignment of amorphous B₁O₁.₀₉N₀.₂₇ on GaN(0001)", "method": "The line-up is the mean of 10 stacks in r²SCAN, and the insulator's edges are the median of 6 vibrating cells in dielectric-dependent PBE0. All were quenched with the learned potential PET-MAD. The channel's edges are HSE06's, with spin–orbit coupling. The code is our DFT code, but for the channel's lattice and spin–orbit shift and the permittivity, which are VASP's. The interfaces are abrupt, with no interlayer. A stack has a gap if r²SCAN gives it over 0.3 eV at its one k-point. The others are averaged in, and the barriers are unsound if they are the majority. The optical permittivity is from r²SCAN in VASP.", "check_against_measurements": {"summary": "Barriers for holes were compared with 18 photoemission values from three groups, mostly of simple oxides on GaN. A change of insulator within one group's values was 0.63 eV off, against 1.03 eV for predicting no change, but among the metal oxides alone it was hardly better than predicting no change. Barriers for electrons failed the same check (1.6 eV off, no better than no change), and oxynitrides, the interface's own dipole and the other properties are unchecked.", "properties": {"barrier for holes": {"bar": "missed, with an error in a change of 0.63 eV, where 0.5 was allowed and predicting no change gives 1.03", "least_change_taken_as_resolved": "0.65 eV"}}, "failed": {"barrier for electrons": "an error in a change of 1.63 eV, against a bar of 0.50 and 1.60 for predicting no change"}}, "known_limit": "Against 12 measured cases on GaN and SiC, ten of this method's conduction edges were within about 0.8 eV, as often high as low. MgO's was about 3 eV too low, and that of an oxide of Al and Ti 1.5 eV too high. So a change in the barrier for electrons between insulators was no better than predicting none.", "caveats": ["By our own rule, a cell is partly crystallised if its cations' strongest Bragg peak is over half a perfect crystal's. Glassy ones have 0.15 to 0.4 of it, and some lie between.", "The hybrid's gaps of these glasses can miss those of real films by about 2 eV either way. Silica's is 9.9 eV against a measured 8.9 (Afanas'ev and Stesmans, 2000), and MgO's barriers on GaN are 2.3 eV for holes and 0.1 for electrons, against a measured 1.2 and 2.8 (Supardan and colleagues, 2019)."], "percent_of_stacks_with_a_gap": 60.0, "channel_gap_ev": 3.154, "values": {"electron_barrier_ev": 4.273, "hole_barrier_ev": 0.941, "insulator_gap_ev": 8.368, "density_g_cm3": 1.68, "optical_permittivity": 2.234}, "standard_errors_of_sampling": {"electron_barrier_ev": 0.255, "hole_barrier_ev": 0.234, "insulator_gap_ev": 0.214, "density_g_cm3": 0.041, "optical_permittivity": 0.045}, "partly_crystallised_but_counted_with_the_rest": {"stacks": "0 of 10", "cells_of_the_glass": "0 of 6"}, "definitions": "The barrier for holes is the channel's valence edge less the insulator's, and that for electrons is the insulator's conduction edge less the channel's. By our own rule, the glass's valence edge passes over one filled level for every 20 anions, which in oxides usually puts it 0.2 to 0.7 eV under the highest, and with nitrogen can put it further. Its conduction edge passes over up to as many empty levels that are spread over fewer than ten atoms.", "run_times": ["r²SCAN and HSE06 on the channel's crystal in our DFT code (4 atoms): 11 s on 16 vCPUs (Intel Xeon).", "melt, quench and vibrations of the glass with PET-MAD, 6 runs (137 atoms): 1,628 to 3,449 s each on 4 vCPUs (AMD EPYC, Intel Xeon).", "r²SCAN relaxation of the glass in our DFT code, 6 runs (137 atoms): 357 to 791 s each on 16 vCPUs (AMD EPYC, Intel Xeon).", "levels of the glass in our DFT code, once with HSE06 and twice with dielectric-dependent PBE0, 6 runs (137 atoms): 206 to 301 s each on 16 vCPUs (AMD EPYC).", "melt and quench of the insulator on the channel with PET-MAD, 10 runs (318 atoms): 726 to 1,515 s each on 16 vCPUs (AMD EPYC, Intel Xeon).", "r²SCAN relaxation of the stack in our DFT code, 10 runs (408 atoms): 439 to 1,673 s each on 16 vCPUs (AMD EPYC, Intel Xeon)."]}